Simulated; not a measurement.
{"formula": "CsBaPS4", "space_group": "Pnma", "property": "lattice thermal conductivity", "of": {"temperature_K": 300}, "method": {"name": "the phonons' Boltzmann equation with three-phonon, four-phonon and isotope scattering, and wave-like tunnelling between branches, on forces from r²SCAN+rVV10", "program": "The DFT code, phono3py 4.13 and FourPhonon 1.3, with our own scripts for the force constants", "known_error": "In our test of r²SCAN near 300 K on 7 crystals with such strongly damped phonons, it was typically a factor of 1.4 from the measured value, and mostly too low."}, "notes": ["The crystal is taken as perfectly ordered, and any mixing of its elements on one kind of site, as in a solid solution, would usually lower the conductivity, and greatly if their masses differ widely.", "The conductivity is a mean over directions, for the perfect lattice as it is at 0 K, whether or not that survives to this temperature.", "The force constants were fitted to the forces in 50 randomly displaced supercells, with Born charges found by perturbation theory with r²SCAN.", "The strongest bonds set the cubic forces' share, which says little of a loosely held atom.", "The carriers' medians are weighted by the heat that each mode carries, and that of the free path needn't be the product of the other two. These medians follow whichever modes still carry the heat, so more scattering can raise them.", "Branches are counted from the lowest at each wavevector.", "The phonons' mesh has 225 wavevectors, and a listed mode's share of the heat is that of all its equivalent wavevectors together. The modes nearest Γ also stand for the longer waves that the mesh misses, so their shares, and those of the lowest frequencies, depend on the mesh. The four-phonon rates are sampled at random, so the lifetime and share of a mode that is scattered mostly that way can be far off.", "Tunnelling between branches is in the conductivity, and is left out of the shares of the heat and of the medians.", "An element's sites are numbered in the order in which the structure lists them.", "Wavevectors q are in the reciprocal axes of the conventional cell.", "The remaining notes are on the crystal's structure and ground state.", "The gap in r²SCAN+rVV10 is typically 20 to 30% too narrow, by our tests."], "caution": "Some of these results are doubtful; see the notes after them.", "values": {"conductivity_W_per_m_K": 0.58, "conductivity_by_axis_W_per_m_K": {"a": 0.48, "b": 0.7, "c": 0.54}, "isotopically_pure_conductivity_W_per_m_K": 0.58, "conductivity_in_100_nm_grains_W_per_m_K": 0.5, "conductivity_by_axis_within_one_100_nm_grain_W_per_m_K": {"a": 0.41, "b": 0.62, "c": 0.46}, "frequency_below_which_heat_is_carried_in_100_nm_grains_cm-1": {"50%": 29, "90%": 100}, "percent_of_heat_by_the_lowest_three_branches_in_100_nm_grains": 59, "lattice_thermal_diffusivity_mm2_per_s": 0.44, "isochoric_heat_capacity_MJ_per_m3_K": 1.3, "heat_carriers": {"median_free_path_nm": 13, "median_speed_km_per_s": 1.6, "median_lifetime_ps": 8.3, "percent_of_heat_capacity_that_carries_half_the_heat": 0.73}, "frequency_below_which_heat_is_carried_cm-1": {"50%": 27, "90%": 88}, "percent_of_heat_by_frequency_cm-1": {"0 to 50": 77, "50 to 100": 15, "100 to 150": 2, "150 to 200": 0, "200 to 250": 0, "250 to 300": 2, "over 300": 3}, "percent_of_heat_by_branch": {"1": 24, "2": 20, "3": 21, "4": 2, "5": 2, "6": 1, "7 to 84": 30}, "modes_that_carry_the_most_heat": [{"branch": 3, "at": "q = (0, 0, 1/5)", "equivalent_wavevectors": 2, "frequency_cm-1": 21, "speed_km_per_s": 3.0, "lifetime_ps": 21, "percent_of_heat": 4.3}, {"branch": 3, "at": "q = (1/5, 0, 0)", "equivalent_wavevectors": 2, "frequency_cm-1": 18, "speed_km_per_s": 3.1, "lifetime_ps": 19, "percent_of_heat": 3.3}, {"branch": 3, "at": "q = (0, 1/9, 1/5)", "equivalent_wavevectors": 4, "frequency_cm-1": 29, "speed_km_per_s": 2.9, "lifetime_ps": 11, "percent_of_heat": 3.2}, {"branch": 3, "at": "q = (1/5, 1/9, 0)", "equivalent_wavevectors": 4, "frequency_cm-1": 26, "speed_km_per_s": 3.2, "lifetime_ps": 9.3, "percent_of_heat": 2.9}, {"branch": 3, "at": "q = (0, 1/9, 0)", "equivalent_wavevectors": 2, "frequency_cm-1": 21, "speed_km_per_s": 3.8, "lifetime_ps": 11, "percent_of_heat": 2.5}, {"branch": 2, "at": "q = (1/5, 0, 0)", "equivalent_wavevectors": 2, "frequency_cm-1": 12, "speed_km_per_s": 2.0, "lifetime_ps": 29, "percent_of_heat": 2.0}, {"branch": 2, "at": "q = (1/5, 1/9, 1/5)", "equivalent_wavevectors": 8, "frequency_cm-1": 22, "speed_km_per_s": 2.0, "lifetime_ps": 8.7, "percent_of_heat": 2.0}, {"branch": 1, "at": "q = (0, 0, 1/5)", "equivalent_wavevectors": 2, "frequency_cm-1": 14, "speed_km_per_s": 2.0, "lifetime_ps": 22, "percent_of_heat": 1.9}], "heat_capacity_weighted_anharmonic_linewidth_percent_of_frequency": 4.2, "cubic_forces_at_classical_thermal_displacements_percent_of_harmonic": 19, "four_phonon_percent_of_heat_carrying_phonons_scattering": 17, "tunnelling_percent_of_conductivity": 20}, "structure": {"cell": {"a": 11.618, "b": 6.809, "c": 10.032}, "sites": [["Cs", "4c", 0.0692, 0.25, 0.1387], ["Ba", "4c", 0.1515, 0.25, 0.5979], ["P", "4c", 0.3226, 0.25, 0.8834], ["S", "4c", 0.4104, 0.25, 0.0603], ["S", "4c", 0.4296, 0.25, 0.7212], ["S", "8d", 0.2226, 0.0041, 0.8704]], "relaxed_in": "r²SCAN+rVV10", "starting_structure": "a calculated one from the Materials Project"}, "ground_state": {"method": "r²SCAN+rVV10", "program": "dft", "energy_above_hull_meV_per_atom": 0, "magnetic_order": "none"}, "notes_on_the_results": {"notes": ["The conductivity would be 23% higher without four-phonon scattering, and 1% lower in the relaxation-time approximation.", "Our own correction for the longest sound waves, which phono3py's mesh samples poorly, gives 13% of the conductivity.", "The grains' walls are taken to scatter every phonon. The conductivity in grains includes 0.12 W/(m K) of tunnelling, which was calculated again with the walls' scattering added to the modes' widths. The values by axis within one grain include tunnelling.", "Tunnelling isn't calculated again for the mean values without four-phonon scattering and with one isotope of each element, but is held at 0.12 W/(m K).", "By the fitted force constants, the lowest optical mode at Γ is 36 cm⁻¹, with 82% of its kinetic energy on Cs and 10% on S; and the lowest mode of the waves that double the cell, at q = (1/2, 0, 0), is 22 cm⁻¹, moving the atoms mostly along b, with 34% of its kinetic energy on Cs, 33% on Ba and 27% on S (14% on S3). Under 40 cm⁻¹ the fit can be off by tens of cm⁻¹, and can hide a weak instability. A mode can be low because its atoms are heavy, so these shares needn't show which atom is held most loosely.", "At 300 K its phonons are strongly damped. Heat then also shifts their frequencies, which is left out, and can change the value by a third or more.", "A separate calculation of its harmonic spectrum, by frozen waves, found no imaginary mode at its own wavevectors."]}, "run_times": {"this_property": ["Drawing of randomly displaced supercells: 3 s on 4 vCPUs (AMD EPYC).", "r²SCAN+rVV10 single point, 54 runs: from 10 s (112 atoms, 2 k-points) to 69 s (140 atoms, 2×2×2 k-mesh) on 16 vCPUs, summing to 21 min.", "r²SCAN DFPT permittivity and Born charges with their ground state (28 atoms, 24 k-points, further k-points of its own for the field's response): 62 s on 16 vCPUs (AMD EPYC).", "phono3py and FourPhonon, phonon Boltzmann transport with three-phonon scattering and randomly sampled four-phonon processes, after a fit of force constants to given forces (28 atoms, 225 three-phonon q-points): 4.3 min on 16 vCPUs (AMD EPYC).", "Together these used 7.1 vCPU-hours."]}}